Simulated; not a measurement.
{"formula": "AlV4S8", "space_group": "F-43m", "property": "Bader charges", "method": {"name": "r²SCAN, with Bader's analysis of the density", "program": "our DFT code", "known_error": "In our tests on over 100 crystals, our DFT code's and VASP's mean charges of an element differed by 0.01 e in the median, and by about 0.3 e at most, in perchlorates, where our DFT code's match a calculation with all the electrons."}, "notes": ["Sites are numbered by element in the order of the structure's list, and are given only where an element's atoms differ by 0.05 e or more.", "A Bader charge is not an oxidation state: in a salt it's usually smaller, and in an alloy it also counts how the atoms share the space.", "Our own script averages the atoms' charges, and gives any maximum of the density on a bond between two like atoms of a non-metal or metalloid to those atoms.", "Electrons between the atoms, as in an electride, count as an atom's unless the density has a maximum there.", "The remaining notes are on the crystal's structure and ground state.", "Without a U, r²SCAN can turn an insulating sulfide or selenide with moments into a metal, as r²SCAN did GaV₄S₈ in our tests, though most such metals had no gap in HSE06 either.", "r²SCAN can give a metal moments that are too large, or that the real one lacks, and can choose the wrong order."], "caution": "The crystal's structure or ground state is in some doubt; see the notes after the results.", "values": {"mean_charges_e": {"Al": 2.33, "V": 1.5, "S": -1.04}, "charges_of_unlike_sites_e": {"S1": -1.21, "S2": -0.88}, "mean_basin_volumes_Å3": {"Al": 5.4, "V": 9.2, "S": 23.2}}, "structure": {"cell": {"a": 9.699}, "sites": [["Al", "4a", 0, 0, 0], ["V", "16e", 0.3939, 0.3939, 0.3939], ["S", "16e", 0.1346, 0.1346, 0.1346], ["S", "16e", 0.6285, 0.6285, 0.6285]], "relaxed_in": "r²SCAN", "starting_structure": "a calculated one from the Materials Project"}, "ground_state": {"method": "r²SCAN", "program": "our DFT code", "energy_above_hull_meV_per_atom": 0, "magnetic_order": "ferromagnetic"}, "notes_on_the_results": {"notes": ["The remaining notes are on the crystal's structure and ground state.", "The V ions lie on a symmetry axis and, by a rough count from the net moment, may have their d level partly filled, and no run started from a Jahn–Teller distortion that alternates from ion to ion. So r²SCAN could have missed a gap that needs such a distortion, or an order of the orbitals or charges."]}, "run_times": {"this_property": ["Our DFT code, r²SCAN single point with Bader charges (13 atoms, 432 k-points, spin-polarised): 25 s on 4 vCPUs (AMD EPYC)."]}}